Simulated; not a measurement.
{"formula": "NiInTeO6", "space_group": "P4_2nm", "property": "altermagnetism and spin splitting", "method": {"name": "r²SCAN+U (U = 2.4 eV on Ni)", "program": "dft", "known_error": "Its classing of a given order agreed with a second analysis for all 137 antiferromagnets in our tests, so it is as sure as the calculated order and structure."}, "notes": ["These values belong to the calculated collinear order, which may well not be the real one, and another order would have others.", "In the calculated order, spins are opposed in half of the Ni–Ni pairs at 4.72 Å and in half at 5.67 Å. The real crystal's pattern can be another.", "The values leave out spin–orbit coupling.", "The remaining notes are on the crystal's structure and ground state.", "In our tests on oxides, the gap in r²SCAN with a U missed measured ones by 0.5 eV on average, and was about as often too wide as too narrow.", "r²SCAN+U can choose the wrong magnetic order, or give one to a crystal that really has none."], "caution": "The crystal's structure or ground state is in some doubt; see the notes after the results.", "structure": {"cell": {"a": 4.724, "c": 9.162}, "sites": [["Ni", "2a", 0, 0, 0], ["In", "2a", 0, 0, 0.3336], ["Te", "2a", 0, 0, 0.6661], ["O", "4c", 0.1776, 0.1776, 0.8349], ["O", "4c", 0.196, 0.196, 0.5166], ["O", "4c", 0.2053, 0.2053, 0.1597]], "relaxed_in": "r²SCAN+U (U = 2.4 eV on Ni)", "starting_structure": "a calculated one from the Alexandria database"}, "values": {"is_altermagnet": false, "largest_spin_moment_within_a_sphere_μB": 1.21, "best_other_order_less_best_altermagnet_meV_per_magnetic_atom": -14}, "ground_state": {"method": "r²SCAN+U", "program": "dft", "energy_above_hull_meV_per_atom": 99, "magnetic_order": "antiferromagnetic"}, "notes_on_the_results": {"notes": ["It isn't an altermagnet, since a translation takes one spin's atoms to the other's, which makes the two spins' bands the same at every k-point. Of the orders that were searched, the best altermagnet lies 14 meV per Ni higher.", "The remaining notes are on the crystal's structure and ground state.", "The ground state's band edges weren't searched for again with spin–orbit coupling, so its gap with that may be too wide."]}}